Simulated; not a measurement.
{"material": "amorphous As₃₁Ge₁₄Te₅₅", "family": "selector and phase-change alloys", "design": {"base": "Te", "second": "As", "second_percent": 31, "third": "Ge", "third_percent": 14, "fourth": null, "fourth_percent": 0}, "nominal_atomic_percent": {"As": 31.0, "Ge": 14.0, "Te": 55.0}, "method": "One cell of this glass, which learned potentials quenched from the melt and DFT then relaxed. One cell's values scatter about the glass's. The melts were cooled under a load, which was chosen to bring six trial glasses near their measured densities. So fast a quench leaves more disorder than a real glass has, and the composition may really crystallise or unmix. VASP then calculated the cells in r²SCAN+rVV10 at one k-point, without spin. A cell counts as relaxed if no force is over 0.15 eV/Å. A learned potential proposes how the ions follow a strain or a field, and directions in which it slides are pinned. That can leave one cell's modulus a fifth too high. The moduli are Voigt's averages, an upper bound. Neighbours are counted within 0.4 Å of the sum of their covalent radii but not across four-membered rings, and their means are over the atoms. The mean bond length averages each kind of bond's median. The formation energy is from the elements' crystals and molecules, whose runs had their own cutoff and k-meshes, with no correction. The electrons' responses are plain r²SCAN's. The spectrum is of independent electrons on a finer mesh, with the empty bands raised by HSE06's shift. Tauc's line is fitted where α is 100,000 to 400,000 per cm. The index is at 1550 nm, from that spectrum alone. The index leaves out the defects' absorption, below the Tauc gap or under 0.25 eV in r²SCAN. A nearly gapless cell's index can be a fifth from the others'.", "check_against_measurements": {"summary": "Against measurements on chalcogenide films and glasses, this method's mean error, and its root-mean-square error in a change, were: density 3% low and 4% (32 cases, and 1 with no value); Young's modulus 14% low and 20% (32 cases); index 7% high and 11% (18 cases); dielectric constant κ 4% high and 24% (8 cases, and 2 with no value); Tauc gap 22% low and 29% (27 cases). Over amorphous materials of all sorts, they were 1% high and 2% for 50 bond lengths, and 1% high and 13% for 53 coordination numbers. Between like materials the Tauc gap did no better than predicting no change. There were too few cases to judge dielectric constant κ. No formation energy or thermal conductivity was compared.", "properties": {"density": {"bar": "met", "least_change_taken_as_resolved": "10%"}, "Young's modulus": {"bar": "missed, with an error in a change of 20%, against a bar of 13% and 44% for predicting no change", "least_change_taken_as_resolved": "22%"}, "refractive index": {"bar": "missed, with an error in a change of 11%, against a bar of 3.5% and 22% for predicting no change", "least_change_taken_as_resolved": "13%"}, "mean bond length": {"bar": "missed, with an error in a change of 2.7% among films, against a bar of 2% and 22% for predicting no change", "least_change_taken_as_resolved": "4%"}, "mean coordination number": {"bar": "missed, with an error in a change of 13% (15% among films), against a bar of 10% and 69% for predicting no change", "least_change_taken_as_resolved": "17%"}}, "failed": {"Tauc gap, between like materials": "an error in a change of 29%, against a bar of 9% and 24% for predicting no change"}}, "atoms_in_the_cell": {"As": 32, "Ge": 14, "Te": 56}, "density_g_per_cm3": 5.128, "youngs_modulus_gpa": 17.309, "mean_coordination": 2.627, "mean_bond_length_angstrom": 2.627, "formation_energy_ev_per_atom": 0.104, "static_dielectric_constant": 21.935, "refractive_index": 4.074, "tauc_gap_ev": 0.759, "bulk_modulus_gpa": 12.667, "shear_modulus_gpa": 6.802, "electronic_dielectric_constant": 13.51, "hse06_gap_between_levels_at_gamma_ev": 0.901, "failures": [], "structure_from_the_learned_potential": {"cubic_cell_side_angstrom": 14.837, "positions_angstrom": {"As": [[6.652, 10.766, 1.336], [2.746, 4.769, 8.89], [3.109, 8.828, 8.451], [4.682, 10.092, 7.009], [11.73, 13.519, 7.217], [3.624, 10.23, 11.261], [9.244, 4.687, 5.733], [6.883, 9.404, 12.309], [1.191, 7.614, 3.521], [7.017, 5.835, 5.436], [4.542, 12.333, 8.035], [11.469, 1.105, 7.517], [8.331, 3.058, 7.395], [11.452, 0.698, 10.719], [4.759, 3.642, 9.734], [1.493, 6.772, 1.243], [5.835, 11.76, 3.469], [5.718, 9.511, 10.119], [13.518, 9.974, 1.287], [5.376, 5.415, 3.293], [6.256, 5.826, 7.818], [6.978, 4.049, 0.337], [2.99, 10.247, 5.164], [13.703, 11.751, 14.365], [0.763, 14.633, 1.855], [1.561, 3.129, 7.4], [7.851, 7.686, 8.245], [9.288, 0.985, 6.44], [12.884, 1.492, 14.421], [13.235, 10.018, 12.664], [6.362, 11.832, 9.633], [8.893, 6.785, 0.074]], "Ge": [[12.477, 1.916, 5.47], [4.232, 3.821, 13.078], [12.402, 14.58, 12.732], [1.347, 12.451, 13.586], [7.337, 12.896, 0.347], [5.055, 1.813, 8.137], [7.446, 0.955, 12.88], [0.836, 8.99, 0.442], [8.393, 14.294, 8.204], [10.783, 2.863, 0.13], [9.767, 6.212, 7.629], [13.059, 4.538, 8.426], [1.014, 4.185, 10.693], [4.662, 10.5, 14.782]], "Te": [[13.549, 11.391, 10.414], [10.383, 13.309, 9.705], [1.161, 9.109, 6.718], [11.124, 12.496, 13.678], [3.939, 6.772, 6.932], [10.672, 4.572, 9.49], [10.605, 1.749, 3.667], [0.381, 4.114, 13.333], [14.643, 13.744, 11.536], [4.457, 12.223, 12.795], [10.46, 5.042, 13.535], [0.882, 2.224, 2.788], [2.466, 11.894, 9.582], [4.322, 7.702, 3.002], [5.514, 14.682, 0.551], [2.479, 10.863, 1.33], [4.435, 3.378, 0.82], [1.072, 5.263, 4.684], [2.379, 12.778, 5.292], [14.636, 11.468, 3.194], [9.718, 8.705, 3.197], [10.358, 8.954, 0.404], [14.764, 0.718, 5.063], [10.662, 11.254, 4.435], [14.24, 13.448, 7.508], [5.112, 8.111, 13.771], [11.974, 3.802, 2.297], [1.685, 0.203, 14.311], [12.972, 14.569, 1.498], [7.759, 8.349, 5.612], [13.766, 6.113, 0.752], [2.52, 5.832, 12.751], [3.479, 1.958, 11.364], [2.741, 0.786, 7.645], [8.35, 1.706, 0.667], [8.526, 7.486, 11.541], [11.725, 7.892, 7.167], [3.542, 3.977, 4.575], [7.81, 11.864, 7.38], [14.356, 2.332, 9.071], [8.217, 13.142, 12.721], [6.744, 4.401, 12.536], [4.089, 13.716, 3.069], [0.765, 8.891, 12.684], [13.102, 10.24, 5.171], [6.255, 2.355, 5.9], [12.096, 8.341, 9.893], [9.56, 2.131, 11.684], [13.303, 7.437, 3.273], [14.64, 6.361, 9.405], [7.92, 13.286, 4.031], [9.833, 9.806, 10.682], [12.684, 4.51, 5.826], [9.513, 13.193, 1.728], [8.834, 5.916, 2.515], [6.466, 0.314, 9.753]]}}, "structure_relaxed_by_dft": {"cubic_cell_side_angstrom": 15.065, "positions_angstrom": {"As": [[6.766, 10.972, 1.348], [2.762, 4.806, 9.066], [3.231, 9.187, 8.453], [4.737, 10.562, 7.058], [11.864, 13.782, 7.297], [3.659, 10.513, 11.411], [9.2, 4.794, 5.905], [6.889, 9.656, 12.352], [1.331, 7.678, 3.589], [6.997, 5.943, 5.607], [4.549, 12.776, 8.204], [11.607, 1.145, 7.642], [8.309, 3.155, 7.603], [11.677, 0.502, 10.797], [4.711, 3.653, 10.008], [1.694, 6.868, 1.251], [5.884, 12.006, 3.41], [5.657, 9.747, 10.147], [13.877, 9.962, 1.239], [5.949, 5.662, 3.169], [5.982, 5.926, 7.893], [7.462, 4.027, 0.01], [3.072, 10.654, 5.17], [13.992, 11.836, 14.619], [0.667, 14.734, 1.814], [1.888, 3.301, 7.265], [7.674, 7.707, 8.415], [9.375, 1.123, 6.633], [13.077, 1.501, 14.479], [13.533, 10.181, 12.861], [6.358, 12.09, 9.747], [8.971, 6.785, 0.266]], "Ge": [[12.605, 1.926, 5.535], [4.471, 3.902, 13.279], [12.508, 14.707, 12.932], [1.346, 12.625, 13.797], [7.54, 13.08, 0.324], [5.063, 1.782, 8.442], [7.756, 0.901, 13.114], [1.041, 9.103, 0.428], [8.435, 14.586, 8.344], [11.011, 2.796, 0.143], [9.688, 6.327, 7.803], [13.021, 4.501, 8.496], [0.745, 4.324, 10.416], [4.76, 10.731, 15.019]], "Te": [[13.77, 11.632, 10.611], [10.449, 13.462, 9.734], [1.23, 9.565, 6.751], [11.399, 12.583, 13.995], [3.859, 7.195, 6.851], [10.627, 4.645, 9.588], [10.589, 1.896, 3.852], [0.64, 4.424, 13.019], [14.843, 13.925, 11.847], [4.725, 12.372, 12.982], [10.347, 4.998, 13.839], [1.208, 1.878, 3.041], [2.526, 12.262, 9.802], [5.003, 7.946, 2.861], [5.675, 14.843, 0.393], [2.589, 11.052, 1.357], [4.923, 3.54, 0.749], [1.044, 5.313, 4.671], [2.613, 13.214, 5.336], [14.649, 11.609, 3.174], [9.77, 8.652, 3.564], [10.806, 8.551, 0.884], [14.921, 0.626, 5.18], [10.702, 11.073, 4.599], [14.316, 13.702, 7.872], [5.308, 8.359, 14.005], [12.042, 3.787, 2.353], [1.618, 0.188, 14.525], [13.103, 14.992, 1.451], [7.512, 8.497, 5.85], [14.227, 6.203, 0.78], [2.887, 5.999, 12.909], [3.629, 1.948, 11.734], [2.711, 0.88, 7.841], [8.632, 1.604, 0.635], [8.487, 7.634, 11.792], [11.627, 8.045, 7.368], [3.521, 4.078, 5.286], [7.733, 12.187, 7.452], [14.271, 2.427, 9.478], [8.595, 13.374, 12.974], [6.929, 4.318, 12.472], [4.202, 14.004, 2.896], [0.839, 9.001, 12.889], [13.315, 10.336, 5.223], [6.227, 2.263, 6.167], [12.146, 8.425, 10.066], [9.861, 2.048, 11.773], [13.723, 7.521, 3.262], [14.695, 6.398, 9.169], [8.031, 13.403, 4.075], [9.929, 9.865, 10.886], [12.788, 4.524, 5.914], [9.683, 13.384, 1.795], [8.671, 5.528, 2.613], [6.611, 0.372, 10.045]]}}, "run_times": ["melt and quench on a learned NEP in LAMMPS, and an anneal on PET-MAD-S 1.6, 6 runs (98 to 102 atoms): 665 to 1,514 s each on 4 vCPUs (AMD EPYC, Intel Xeon).", "r²SCAN+rVV10 relaxation in VASP, 6 runs (98 to 102 atoms): 421 to 1,213 s each on 16 vCPUs (AMD EPYC, Intel Xeon).", "r²SCAN response to a field in VASP, 3 runs (98 to 102 atoms): 3,297 to 4,576 s each on 16 vCPUs (AMD EPYC, Intel Xeon).", "r²SCAN+rVV10 force constants in VASP, 3 runs (98 to 102 atoms): 560 to 1,035 s each on 16 vCPUs (AMD EPYC, Intel Xeon).", "r²SCAN+rVV10 elastic constants in VASP, 6 runs (98 to 102 atoms): 916 to 1,755 s each on 16 vCPUs (AMD EPYC, Intel Xeon).", "HSE06 levels in VASP, 4 runs (98 to 102 atoms): 194 to 280 s each on 16 vCPUs (AMD EPYC).", "r²SCAN optical spectrum in VASP, 4 runs (98 to 102 atoms): 483 to 870 s each on 16 vCPUs (AMD EPYC, Intel Xeon).", "r²SCAN response to a field in VASP, with no result: 10,605 s on 16 vCPUs (AMD EPYC)."]}